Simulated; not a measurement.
{"material": "Pnma HfSi(110) on Fm-3m CoSi₂(110)", "family": "joints between two conductors", "design": {"substrate": "CoSi2", "film": "HfSi", "fit": 1}, "method": "One abrupt interface between two stoichiometric slabs in vacuum, at 0 K, with the film strained to the substrate. Indices are on the axes of each space group's standard setting. Each crystal was relaxed beforehand in r²SCAN+rVV10 in VASP. The learned potential PET-MAD ranked its faces and endings, and with D3 chose the arrangement, and but for magnetic metals and some other magnets set the film's thinning and inner displacements and each slab's far face, which DFT holds as they are. r²SCAN+rVV10 in our DFT code (PAW, 480 eV, dipole correction) relaxed up to 6 Å on each side of the interface, and the same atoms of each slab alone, for up to three pairs of endings. The values are those of the pair with the highest work of separation less the cost of its two cuts, which is the potential's less what the bare slabs gain in DFT.", "check_against_measurements": {"summary": "The works were compared with published values for 30 pairs. The 6 pairs of solid elements, whose values rest on estimated surface energies, were 0.27 J/m² off (root mean square), but the 24 of a metal on a carbide, nitride or boride, mostly measured as liquid drops and then raised by 28% (the median by which the solid metals' calculated surface energies exceed their liquids' measured surface tensions), were 1.3 J/m² too high on average, and their differences hardly beat predicting none (1.15 against 1.26 J/m²). The work functions of 41 faces, nearly all of elements, were 0.31 eV off, and 0.11 eV too low on average. Works between other compounds, and the distance, are unchecked. About a fifth of the library was added after this comparison: most of its magnets, ordered alloys and semimetals, every crystal of over 24 atoms, and those with Pr, Nd or a noble gas.", "properties": {"work of separation": {"bar": "missed, with an error in a change of 1.18 J/m², against a bar of 0.45 and 1.44 for predicting no change", "least_change_taken_as_resolved": "1.45 J/m²"}, "contact potential": {"bar": "missed, with an error in a change of 0.41 eV, against a bar of 0.30 and 0.82 for predicting no change", "least_change_taken_as_resolved": "0.45 eV"}}}, "warnings": ["Nothing tests how far the two crystals would react in time, or whether this interface could be grown. Other faces, endings or oxygen contents can give very different values."], "substrate": {"formula": "CoSi2", "space_group": "Fm-3m", "lattice_lengths_A": [5.308, 5.308, 5.308], "face": "(110)", "cells_in_the_ending": 1, "outer_planes_before_relaxing": "CoSi₂, CoSi₂ at 1.9 Å", "on_the_relaxed_bare_face": "each element's outermost atom lies at a depth of 0.0 Å for Co and 0.1 Å for Si", "bare_work_function_eV": 5.02}, "film": {"formula": "HfSi", "space_group": "Pnma", "lattice_lengths_A": [6.853, 3.761, 5.218], "face": "(110)", "cells_in_the_ending": 1, "outer_planes_before_relaxing": "Hf, Si₂ at 0.6 Å, Hf at 1.2 Å, Hf at 1.6 Å", "on_the_relaxed_bare_face": "each element's outermost atom lies at a depth of 0.0 Å for Hf and 0.1 Å for Si", "note": "The lattice lengths are the unstrained crystal's, and the bare levels the strained film's.", "bare_work_function_eV": 3.8}, "fit": "1 cell of HfSi(110) on 2 of CoSi₂(110), with [001] along [001], in 39.8 Å² and 70 atoms; the film is strained by +1.7% and −4.0% in the plane and +0.7% along its normal", "values": {"work_of_separation_J_per_m2": 3.28, "shortest_distance_across_A": 2.18, "contact_potential_eV": -1.21}, "standard_errors": {}, "definitions": {"work_of_separation_J_per_m2": "The energy to part the interface into two relaxed slabs, with the film still strained.", "shortest_distance_across_A": "The shortest distance between an atom of the substrate and one of the film.", "contact_potential_eV": "The film's work function less the substrate's, on the bare faces that join."}, "search": ["the learned potential PET-MAD, with D3's dispersion, relaxed 32 placings of 2 pairs of endings, and has a work of separation of 3.54 J/m² for this one", "CoSi₂ ends, before relaxing and in one cell of its face, in CoSi₂, CoSi₂ at 1.9 Å", "HfSi ends, before relaxing and in one cell of its face, in Hf, Si₂ at 0.6 Å, Hf at 1.2 Å, Hf at 1.6 Å"], "other_endings": ["in the same DFT with HfSi ending in Si, Hf at 0.4 Å, Hf at 0.9 Å, Si₂ at 1.5 Å (the cut goes through a plane of Si₂, and leaves it partly filled, with Si), which ranks 0.47 J/m² behind: contact potential −0.96 eV and work of separation 2.86 J/m², with a bare work function of 4.05 eV for HfSi and Si–Co nearest across (its joined cell's furthest atom, of Si, moved 1.54 Å; less sure, for a rearranged joined cell)"], "bonding": "shortest distance across 2.18 Å (Si–Co, the film's atom first); contacts within 1.17 times their covalent radii and 0.7 Å of both atoms' shortest: Si–Co 2.5 per nm² at 2.18 Å, Si–Si 10.0 per nm² at 2.50–2.58 Å, Hf–Si 17.6 per nm² at 2.70–2.99 Å, Hf–Co 5.0 per nm² at 3.01–3.22 Å", "structure": {"cell_A": [[0.0, 5.308, 0.0], [-7.507, 0.0, 0.0], [0.0, 0.0, 38.4]], "symbols": "Co Si Si Co Si Si Co Si Si Co Si Si Co Si Si Co Si Si Co Si Si Co Si Si Co Si Si Co Si Si Co Si Si Co Si Si Co Si Si Co Si Si Hf Si Si Hf Hf Si Si Hf Hf Si Si Hf Hf Si Si Hf Hf Si Si Hf Hf Si Si Hf Hf Si Si Hf", "substrate_atoms": 42, "positions_from_the_learned_potential_A": [[-3.76, 0.0, 7.59], [-1.88, 1.28, 7.66], [-1.88, 4.03, 7.65], [-1.88, 2.66, 9.46], [-3.75, 3.99, 9.43], [-3.75, 1.32, 9.43], [-3.76, 0.0, 11.3], [-1.88, 1.33, 11.33], [-1.88, 3.99, 11.33], [-1.88, 2.65, 13.18], [-3.75, 3.98, 13.18], [-3.75, 1.33, 13.18], [-3.76, 5.3, 15.1], [-1.88, 1.31, 15.02], [-1.88, 3.99, 15.03], [-1.88, 2.63, 16.9], [-3.77, 3.98, 16.94], [-3.76, 1.31, 16.94], [-3.7, 5.28, 18.92], [-1.9, 1.25, 18.65], [-1.9, 3.99, 18.66], [-0.0, 0.0, 7.59], [-5.63, 1.28, 7.66], [-5.63, 4.03, 7.65], [-5.63, 2.66, 9.46], [-0.0, 3.99, 9.43], [-7.51, 1.32, 9.43], [-0.0, 0.0, 11.3], [-5.63, 1.33, 11.33], [-5.63, 3.99, 11.33], [-5.63, 2.65, 13.18], [0.0, 3.98, 13.18], [0.0, 1.33, 13.18], [-7.5, 5.31, 15.02], [-5.63, 1.33, 15.04], [-5.63, 3.98, 15.05], [-5.66, 2.66, 16.98], [-0.0, 3.98, 16.84], [-7.49, 1.29, 16.86], [-0.03, 5.26, 18.72], [-5.55, 1.21, 18.67], [-5.48, 3.97, 18.86], [-7.05, 5.13, 30.81], [-0.27, 2.46, 30.71], [-4.47, 5.26, 30.48], [-5.24, 2.53, 29.84], [-2.37, 1.22, 29.36], [-3.05, 3.85, 29.17], [-7.37, 1.21, 28.64], [-0.59, 3.9, 28.24], [-5.25, 5.18, 27.77], [-5.99, 2.61, 27.29], [-2.74, 5.24, 27.05], [-3.47, 2.55, 26.64], [-0.63, 1.24, 26.09], [-1.36, 3.83, 25.68], [-5.59, 1.17, 25.43], [-6.34, 3.89, 24.98], [-3.5, 5.19, 24.44], [-4.22, 2.58, 24.04], [-1.0, 5.25, 23.75], [-1.74, 2.53, 23.29], [-6.38, 1.26, 22.91], [-7.12, 3.84, 22.42], [-3.94, 1.16, 21.97], [-4.61, 3.84, 21.65], [-1.71, 5.2, 21.15], [-2.52, 2.57, 20.68], [-6.54, 0.05, 20.66], [-7.42, 2.6, 20.1]], "relaxed_positions_A": [[-3.76, 0.0, 7.59], [-1.88, 1.28, 7.66], [-1.88, 4.03, 7.65], [-1.88, 2.66, 9.46], [-3.75, 3.99, 9.43], [-3.75, 1.32, 9.43], [-3.76, 0.0, 11.3], [-1.88, 1.33, 11.33], [-1.88, 3.99, 11.33], [-1.88, 2.65, 13.18], [-3.75, 3.98, 13.18], [-3.75, 1.33, 13.18], [-3.75, 5.31, 15.1], [-1.87, 1.32, 15.05], [-1.87, 3.98, 15.05], [-1.86, 2.64, 16.95], [-3.75, 4.0, 16.96], [-3.74, 1.3, 16.96], [-3.74, 5.28, 18.97], [-1.91, 1.25, 18.7], [-1.9, 4.01, 18.7], [-0.0, 0.0, 7.59], [-5.63, 1.28, 7.66], [-5.63, 4.03, 7.65], [-5.63, 2.66, 9.46], [-0.0, 3.99, 9.43], [-7.51, 1.32, 9.43], [-0.0, 0.0, 11.3], [-5.63, 1.33, 11.33], [-5.63, 3.99, 11.33], [-5.63, 2.65, 13.18], [0.0, 3.98, 13.18], [0.0, 1.33, 13.18], [-7.49, 5.31, 15.03], [-5.62, 1.32, 15.04], [-5.62, 3.99, 15.05], [-5.63, 2.65, 16.94], [0.02, 3.99, 16.87], [-7.49, 1.3, 16.87], [-0.04, 5.28, 18.76], [-5.57, 1.26, 18.68], [-5.53, 3.96, 18.83], [-7.15, 5.12, 30.89], [-0.37, 2.45, 30.79], [-4.57, 5.25, 30.56], [-5.34, 2.52, 29.92], [-2.46, 1.21, 29.45], [-3.14, 3.83, 29.26], [-7.46, 1.2, 28.73], [-0.68, 3.88, 28.33], [-5.34, 5.17, 27.85], [-6.08, 2.59, 27.38], [-2.83, 5.22, 27.13], [-3.56, 2.54, 26.73], [-0.73, 1.22, 26.17], [-1.45, 3.82, 25.76], [-5.67, 1.15, 25.5], [-6.42, 3.87, 25.04], [-3.57, 5.2, 24.5], [-4.28, 2.56, 24.09], [-1.06, 5.25, 23.81], [-1.78, 2.54, 23.36], [-6.43, 1.24, 22.97], [-7.15, 3.83, 22.47], [-3.99, 1.12, 21.98], [-4.64, 3.81, 21.69], [-1.72, 5.2, 21.19], [-2.55, 2.56, 20.73], [-6.5, 0.08, 20.68], [-7.47, 2.61, 20.15]], "largest_force_eV_per_A": 0.012}, "run_times": ["structure search with the learned potential PET-MAD and D3 (70 atoms): 156 s on 16 vCPUs (AMD EPYC).", "r²SCAN+rVV10 relaxation of a slab in our DFT code, 5 runs (28 to 70 atoms): 29 to 152 s each on 16 vCPUs (AMD EPYC).", "r²SCAN+rVV10 single point of a slab in our DFT code, 5 runs (28 to 70 atoms): 20 to 115 s each on 16 vCPUs (AMD EPYC)."]}